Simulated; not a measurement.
{"formula": "DyV6Sn6", "space_group": "P6/mmm", "property": "Bader charges", "method": {"name": "r²SCAN, with Bader's analysis of the density", "program": "our DFT code", "known_error": "In our tests on ten compounds of lanthanides with 4f in the core, our DFT code's charge on the lanthanide was 0.03 to 0.08 e higher than VASP's, and no other element's differed by more."}, "notes": ["Sites are numbered by element in the order of the structure's list, and are given only where an element's atoms differ by 0.05 e or more.", "A Bader charge is not an oxidation state: in a salt it's usually smaller, and in an alloy it also counts how the atoms share the space.", "Our own script averages the atoms' charges, and gives any maximum of the density on a bond between two like atoms of a non-metal or metalloid to those atoms.", "Electrons between the atoms, as in an electride, count as an atom's unless the density has a maximum there.", "The values leave out spin–orbit coupling.", "The remaining notes are on the crystal's structure and ground state.", "Dy is calculated as trivalent, with its 4f electrons held in the core, so their moment and levels are left out. Its PAW file is pslibrary's, regenerated with an added f projector that was set by agreement with VASP.", "r²SCAN puts grey tin, the reference for Sn, about 0.1 eV per atom too far below white tin, the metal (against the real difference in Mehl et al., arXiv:2010.07168). So a metal's formation energy can be about 0.1 eV too high for each Sn atom, as our fit to measured intermetallics also finds, with a wide scatter. That changes its energy above the hull only where elemental Sn is a competing phase.", "The ground state's values with spin–orbit coupling are our DFT code's without it, plus the changes that VASP finds in r²SCAN, since our DFT code can't add it with our PAW files that hold 4f electrons in the core."], "values": {"mean_charges_e": {"Dy": 1.42, "V": 0.52, "Sn": -0.76}, "charges_of_unlike_sites_e": {"Sn1": -1.05, "Sn2": -0.48, "Sn3": -0.74}, "mean_basin_volumes_Å3": {"Dy": 16.6, "V": 13.0, "Sn": 24.1}}, "structure": {"cell": {"a": 5.473, "c": 9.216}, "sites": [["Dy", "1a", 0, 0, 0], ["V", "6i", 0.5, 0, 0.2485], ["Sn", "2c", "1/3", "2/3", 0], ["Sn", "2d", "1/3", "2/3", 0.5], ["Sn", "2e", 0, 0, 0.3292]], "relaxed_in": "r²SCAN", "starting_structure": "a calculated one from the Open Quantum Materials Database"}, "ground_state": {"method": "r²SCAN", "program": "our DFT code", "energy_above_hull_meV_per_atom": 5, "magnetic_order_without_4f_moments": "none"}, "run_times": {"this_property": ["Our DFT code, r²SCAN single point with Bader charges (13 atoms, 486 k-points): 45 s on 4 vCPUs (AMD EPYC)."]}}